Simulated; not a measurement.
{"step": "ring-C6* → chain-C6*", "abbreviations": {"ring-C6": "a ring of bare carbon atoms, C6", "chain-C6": "a chain of bare carbon atoms, C6"}, "face": "TaSi₂(10-12)", "about": "Part of a survey of atoms and small clusters of C, B, Si and P, some with N or O, which a precursor or co-reactant might leave in the thermal atomic layer deposition of TaSi2 on itself. The slab was cut from the crystal at rev-vdW-DF2's lattice (a = 4.800, c = 6.586 Å), and is 7.6 Å thick, with its lowest 52% of atoms held and Si outermost. In rev-vdW-DF2 it had the lowest surface energy of 24 endings of 6 low-index faces that aren't polar, each in its smallest cell, at chemical potentials midway between those of the film's equilibria with its two neighbouring solids. In rev-vdW-DF2's tests of this slab with Cl, CO and an adatom, a finer k-mesh than the energies' moved an energy of adsorption by up to 0.009 eV (0.6%), a wider cell (where the site was the same) by 0.01 eV (0.7%), and more held layers by 0.06 eV (3.8%), where the percentages are of those energies' mean size.", "method": "Plane-wave PAW DFT in our DFT code. rev-vdW-DF2 made the structures and vibrations, from starts that learned potentials proposed, and r²SCAN+rVV10, optB88-vdW and RPBE are single points on those structures. optB88-vdW is close kin to rev-vdW-DF2, so their agreement shows little, and RPBE has no dispersion, so it binds large fragments too weakly. A star marks what is adsorbed. Each fragment is alone in its cell on a clean face, where a film that grows is crowded and rough. Energies are electronic, with no zero-point energy unless they say so. The slab is Ta27Si60, with its lowest 45 atoms held, in a cell of 1.53 nm² by 22.5 Å, with a dipole correction. Its k-mesh is 2×2 shifted for structures and 3×3 shifted for energies, which are extrapolated from a Gaussian smearing of 0.2 eV. Each energy had a search for lower electronic states. rev-vdW-DF2's also tested for a magnet, and the other methods have spin only where it found one. Wavenumbers are with the slab held still, so by the reduced mass the stretch of a bond to one of its atoms is too low, by up to about half where that atom is much the lighter. Reactants and products are each at their lowest found, and apart, from runs that aren't among those timed here. Atoms count as bonded within 1.22 times the sum of their covalent radii plus 0.1 Å, and hollows of different stacking aren't told apart.", "search": "The learned potential PET-MAD began 18 scans and 40 guesses with the bonds half made, and refined the lowest, which it also tried at 24 other places. Another learned potential climbed from 32 copies of the lowest tops. DFT tried 3 of the lowest paths, and a lower one may exist. Moves between sites and conformers are taken to be faster than the step. One calculator jumped between all these structures, which is the likely cause of any warning on its trajectory's energy.", "known_errors": ["Against 15 barriers of small molecules on Ru, Rh, Ir and NiAl, derived from measurements (three are those of functionals that match molecular beams, one of them RPBE), the mean absolute error was 0.41 eV (46% of the mean size) in rev-vdW-DF2, 0.50 (55%) in r²SCAN+rVV10, 0.35 (39%) in optB88-vdW and 0.16 (18%) in RPBE. On average rev-vdW-DF2 put the 7 from the gas 0.56 eV (77%) too low, the 5 splittings on the surface 0.29 eV (31%) too low and the 3 recombinations 0.28 eV (22%) too high. In rev-vdW-DF2, 29 differences between them of over 0.2 eV (0.87 on average) were 58% off, and 86% had the right sign. So rev-vdW-DF2 missed our pass mark (0.2 eV and 25%, with differences under 50% off and 85% right in sign). RPBE met it. Trends between faces are barely tested. No measured case had a halogen, a precursor or a large ligand, or was on Mo or a silicide.", "No measured case had B, Si, P, a bare cluster or a C–C scission, and the error in an energy of formation grows with each atom.", "A random 162 steps were searched again on PET-MAD alone, about three times as hard and from another seed. In rev-vdW-DF2 its top was over 0.1 eV lower (about 14% of a typical barrier) in 24, and that much higher in 11. Only 10 of the lower ones were converged saddles that lead to the products, and those were at most 0.5 eV lower.", "As a test of the program alone, VASP made r²SCAN+rVV10 single points on the same structures for 1099 steps of smaller fragments without spin. Its barriers differed from our DFT code's by a mean 0.004 eV (0.6% of their mean size), and by at most 0.03."], "outcome": "The top is a saddle that was converged on DFT's forces, with a negative curvature along its mode. DFT relaxations from its two sides gave the structures before and after it. Those could stop at 0.05 eV/Å, so either may be a shelf and no true minimum.", "top_above_the_reactants_eV": {"rev-vdW-DF2": 0.63, "r²SCAN+rVV10": 0.62, "optB88-vdW": 0.65, "RPBE": 0.63, "range": "0.03 eV, 5% of their mean size (0.03 eV without RPBE)"}, "reaction_energy_eV": {"rev-vdW-DF2": -1.02, "r²SCAN+rVV10": -1.05, "optB88-vdW": -1.07, "RPBE": -0.96, "range": "0.11 eV, 11% of their mean size (0.05 eV without RPBE)", "signs": "agree"}, "rates": {"about": "By transition-state theory, at kT/h over the highest in free energy of the top and the two sides, with no tunnelling, diffusion or count of equivalent paths. Where two fragments meet, a constant is per site, and is to be multiplied by both coverages. The adsorbate's atoms vibrate harmonically on a rigid slab, with imaginary modes and those under 50 cm⁻¹ raised to that, which understates the entropy of what is loosely bound.", "°C": [200, 300, 400], "forward": {"rev-vdW-DF2_zero_point_change_to_the_top_eV": -0.07, "rev-vdW-DF2_prefactor_over_the_top_at_300_°C_per_s": "1.6e+13", "log10_rate_constant_per_s": {"rev-vdW-DF2": [7.2, 8.3, 9.1], "r²SCAN+rVV10": [7.3, 8.4, 9.2], "optB88-vdW": [6.9, 8.1, 8.9], "RPBE": [7.2, 8.3, 9.1], "range": [0.4, 0.3, 0.3], "range_without_RPBE": [0.4, 0.3, 0.3]}}, "backward": {"rev-vdW-DF2_zero_point_change_to_the_top_eV": -0.05, "rev-vdW-DF2_prefactor_over_the_top_at_300_°C_per_s": "2.3e+13", "log10_rate_constant_per_s": {"rev-vdW-DF2": [-3.7, -0.6, 1.5], "r²SCAN+rVV10": [-3.9, -0.8, 1.4], "optB88-vdW": [-4.5, -1.3, 0.9], "RPBE": [-3.0, -0.1, 2.0], "range": [1.5, 1.2, 1.1], "range_without_RPBE": [0.8, 0.7, 0.6]}}}, "in_rev-vdW-DF2": {"apart": {"ring-C6*": "C to 2 Ta; C to 1 Si and 1 Ta (×4); C to 1 Si and 2 Ta", "chain-C6*": "C to 1 Si and 2 Ta; C to 1 Si and 1 Ta (×4); C to 2 Si and 1 Ta"}, "along_the_path": {"before": {"eV_against_the_top_on_the_structures_mesh": -0.64, "parting_C4–C5_Å": 1.44, "bonded": "C to 1 Si and 1 Ta (×4); C to 1 Si and 2 Ta; C to 2 Ta"}, "top": {"eV_against_the_top_on_the_structures_mesh": 0.0, "parting_C4–C5_Å": 2.06, "bonded": "C to 1 Si and 1 Ta (×2); C to 1 Si and 2 Ta (×3); C to 2 Ta"}, "after": {"eV_against_the_top_on_the_structures_mesh": -1.03, "parting_C4–C5_Å": 3.24, "bonded": "C to 1 Si and 1 Ta (×3); C to 2 Ta (×2); C to 1 Si and 2 Ta"}}, "at_the_top": {"bonds_to_the_slab_Å": {"C1–Si(s)": [1.91], "C1–Ta(s)": [2.27], "C2–Si(s)": [1.87], "C2–Ta(s)": [2.29], "C3–Si(s)": [2.28], "C3–Ta(s)": [2.31, 2.41], "C4–Si(s)": [1.93], "C4–Ta(s)": [2.47, 2.6], "C5–Si(s)": [1.85], "C5–Ta(s)": [2.39, 2.46], "C6–Ta(s)": [2.29, 2.35]}, "own_bonds_Å": {"C1–C2": 1.46, "C2–C3": 1.44, "C3–C4": 1.36, "C1–C6": 1.45, "C5–C6": 1.38}, "bader_charge_e": -4.16, "bader_charges_e": {"C1": -0.74, "C2": -0.77, "C3": -0.48, "C4": -0.8, "C5": -0.98, "C6": -0.4}, "work_function_eV": {"clean": 4.94, "with_it": 4.8}, "d_band_centre_of_the_bonded_atoms_when_clean_eV": 0.6, "largest_move_of_a_slab_atom_Å": 1.16, "wavenumbers_cm-1": "384i 251 300 335 344 407 443 469 534 553 599 653 839 950 1054 1138 1371 1432", "structure_Å": "C1 0.00 0.00 0.68; C2 0.93 -1.10 0.94; C3 0.61 -2.49 0.86; C4 -0.54 -3.15 0.56; C5 -1.87 -1.63 0.20; C6 -1.37 -0.36 0.34; Ta(s) 0.07 -1.32 -1.17; Si(s) 0.86 1.39 -0.31; Si(s) 2.56 -1.56 0.16; Ta(s) 1.41 -4.00 -0.71; Si(s) -1.08 -4.93 0.06; Ta(s) -2.87 -0.08 -1.44; Si(s) -3.42 -2.60 -0.05"}}, "doubts": ["Some of these results are doubtful; see the notes after them."], "notes_on_the_results": {"doubts": ["ring-C6* moves an atom of the slab by 1.18 Å, so it doesn't simply lie on the face as that was cut.", "The top moves an atom of the slab by 1.16 Å, so it doesn't simply lie on the face as that was cut."]}, "run_times": ["a search for a fragment's poses with the learned potential PET-MAD (93 atoms): 705 s on 16 vCPUs (Intel Xeon).", "a search for a step's saddles with the learned potential PET-MAD (93 atoms): 1,048 s on 16 vCPUs (AMD EPYC).", "rev-vdW-DF2 search for a saddle and its ends in our DFT code, with the learned potential PET-MAD choosing the steps, 2 runs (93 atoms): 666 to 2,308 s each on 16 vCPUs (AMD EPYC, Intel Xeon).", "rev-vdW-DF2 relaxation of a slab in our DFT code (87 atoms): 36 s on 16 vCPUs (AMD EPYC).", "rev-vdW-DF2 single point on a slab in our DFT code, with a search for lower electronic states, 3 runs (87 to 93 atoms): 24 to 677 s each on 16 vCPUs (AMD EPYC, Intel Xeon).", "r²SCAN+rVV10 single point on a slab in our DFT code, with a search for lower electronic states, 2 runs (87 to 93 atoms): 109 to 575 s each on 16 vCPUs (AMD EPYC, Intel Xeon).", "optB88-vdW single point on a slab in our DFT code, with a search for lower electronic states, 2 runs (87 to 93 atoms): 45 to 95 s each on 16 vCPUs (AMD EPYC).", "RPBE single point on a slab in our DFT code, with a search for lower electronic states, 2 runs (87 to 93 atoms): 39 to 110 s each on 16 vCPUs (AMD EPYC, Intel Xeon).", "searches for saddles and their ends with a learned potential, and not DFT (93 atoms): 16 s on one shared H100.", "rev-vdW-DF2 force constants of an adsorbate by finite differences in our DFT code (93 atoms): 778 s on 16 vCPUs (AMD EPYC)."]}